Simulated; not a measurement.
{"formula": "TiFe4Ga3", "space_group": "Pmmm", "property": "magnetocrystalline anisotropy and orbital moments", "method": {"name": "r²SCAN with spin–orbit coupling, in the projected form, by second variation, summed by tetrahedra", "program": "dft", "known_error": "On 20 ferromagnetic metals in our tests, given their measured structures and orders, it had the measured easy direction for 16 and the anisotropy constant within a factor of two for 10, but another order can reverse its sign. r²SCAN has no unique form for spins that can tilt. On 60 random magnets with small cells, in the DFT code but with smearing, older PAW data and coarser k-meshes, the spin–orbit part in its multicollinear form, which we trust less, differed from the projected form's by a median of 21%, and had the other sign for 6. In the projected form, second variation came within 10% of self-consistent runs for 56 of the 58 of those that had both."}, "notes": ["These values belong to the calculated collinear order, which may well not be the real one, and another order would have others.", "The anisotropy field is 2K/M, the magnetic hardness is √(K/μ₀M²), and the bound on the energy product is for a coercivity as large as that field.", "The anisotropy is for 0 K, and includes the dipolar energy. We haven't tested the orbital moments against measurements.", "An element's sites are numbered as they come in the structure.", "The remaining notes are on the crystal's structure and ground state.", "r²SCAN puts the magnetic metals Cr, Fe and Co too low in energy beside many of their compounds, so one that has been made can seem unstable, most of all where that element is among its competing phases.", "r²SCAN can give a metal moments that are too large, or that the real one lacks, and can choose the wrong order."], "caution": "The crystal's structure or ground state is in some doubt; see the notes after the results.", "structure": {"cell": {"a": 3.797, "b": 3.79, "c": 7.407}, "sites": [["Ti", "1a", 0, 0, 0], ["Fe", "1f", 0.5, 0.5, 0], ["Fe", "1h", 0.5, 0.5, 0.5], ["Fe", "2s", 0.5, 0, 0.2571], ["Ga", "1c", 0, 0, 0.5], ["Ga", "2r", 0, 0.5, 0.2518]], "relaxed_in": "r²SCAN", "starting_structure": "a calculated one from the Alexandria database"}, "values": {"anisotropy_constant_MJ_per_m3": 0.3, "anisotropy_energy_meV_per_magnetic_atom": 0.05, "easy_axis": "b", "hard_axis": "a", "direction_is_clear_of_the_k_point_error": true, "anisotropy_field_T": 0.77, "magnetic_hardness_parameter": 0.62, "bound_on_the_energy_product_kJ_per_m3": 194, "spin_magnetisation_T": 0.99, "orbital_moments_μB": {"spins along b": {"Ti": -0.027, "Fe1": 0.05, "Fe2": 0.069, "Fe3": 0.06, "Ga1": -0.004, "Ga2": -0.003}, "spins along c": {"Ti": -0.024, "Fe1": 0.055, "Fe2": 0.071, "Fe3": 0.057, "Ga1": -0.003, "Ga2": -0.003}}}, "ground_state": {"method": "r²SCAN", "program": "dft", "energy_above_hull_meV_per_atom": 128, "magnetic_order": "ferrimagnetic"}, "notes_on_the_results": {"notes": ["Spin–orbit coupling is added to the collinear state by second variation. In r²SCAN the spin moments within atomic spheres are Ti −0.85, Fe1 2.59, Fe2 2.80, Fe3 2.66, Ga1 −0.06, Ga2 −0.08 μB. The magnetic atoms are taken to be those of Fe1, Fe2 and Fe3.", "The easiest direction is b. Spins along c cost 0.050 meV per magnetic atom more, and along a, the hardest, 0.128. The barrier between the first two is K = 0.303 MJ/m³, to within about 0.015 from the k-points and how they are summed.", "In meV per magnetic atom, the energy along c less that along b is made of +0.045 from spin–orbit coupling in second variation with smearing, +0.002 from removing the smearing and +0.003 from the dipolar fields between the atoms (without a sample's shape). Half the change in each element's spin–orbit energy is Ti +0.001, Fe +0.040, Ga +0.002. That splits what two elements cause together equally between them, and would add up to the first part if second order were exact.", "Orbital moments are means over a site's atoms, projected on orthogonalised (Löwdin) atomic orbitals, in second variation, and positive where parallel to the atom's spin.", "The dipolar part is summed over the spin density of the run without spin–orbit coupling. It leaves out each atom's field on itself, taking an atom to be all the points that lie nearest to it.", "In its projected form, r²SCAN sees the spin density only along the direction that is being tested, so a tilt of the spins away from that direction has no exchange field.", "The finest k-mesh has 3,920 points. The directions' energies are summed on it by tetrahedra, which have no smearing but converge more slowly with the k-mesh. The density, the spin and orbital moments and the elements' shares have a Gaussian smearing of 0.1 eV. The PAW data and the cutoff, of 561 eV, are the defaults of the DFT code.", "The remaining notes are on the crystal's structure and ground state.", "The crystal's relaxation moved far from the starting structure."]}, "run_times": {"this_property": ["r²SCAN single point (8 atoms, 490 k-points, spin-polarised): 32 s on 4 vCPUs (Intel Xeon).", "NumPy and SciPy, dipolar sum over the spin density: 4 s on 4 vCPUs (Intel Xeon).", "r²SCAN single point with force-theorem magnetic anisotropy, continued from the converged state (8 atoms, 490 k-points, 3,920-point k-mesh for the non-self-consistent bands, spin-polarised): 4.9 min on 4 vCPUs (Intel Xeon).", "Together these used 22 vCPU-minutes."]}}